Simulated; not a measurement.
{"formula": "Nb3Ga", "space_group": "Pm-3n", "property": "phonon spectrum", "method": {"name": "harmonic phonons by finite displacements in r²SCAN", "program": "Our DFT code for the forces and phonopy 4.13 for the interpolation, with our own scripts for the force constants and sums", "known_error": "In our tests of r²SCAN, 11 of 136 crystals with a measured structure had an imaginary mode, and in 7 crystals whose lowest mode was at 20i to 73i cm⁻¹, VASP's lay within 9 cm⁻¹ of it."}, "notes": ["The force constants are from frozen waves at 5 distinct wavevectors, on a superlattice that is at least 14 Å across.", "The electrons are smeared by 0.15 eV, which weakens any anomaly that comes from the Fermi surface.", "The zone's boundary is listed only where a wave doubles the cell.", "In a metal an imaginary mode can depend on the functional: in our test on a compound without moments, one of about 70i cm⁻¹ in r²SCAN was a real 75 in PBEsol.", "The k-points can move a metal's low modes far: in our tests a denser mesh raised one by half in one metal, and made a large imaginary one real in another.", "The dispersion's lines are in the reciprocal axes of the conventional cell, and run from Γ up to the wave that doubles the primitive cell. A point with * is interpolated, which is least sure for the lowest branches, and can make a real mode imaginary. A mode with * that lies below the lowest calculated one may be the interpolation's own error.", "A negative frequency is an imaginary one."], "caution": "Some of these results are doubtful; see the notes after them.", "values": {"has_imaginary_modes": true, "most_imaginary_frequency_cm-1": -54, "most_imaginary_at": "Γ", "highest_frequency_cm-1": 207, "optical_frequencies_at_gamma_cm-1": [-54, -54, -54, 99, 99, 99, 112, 112, 112, 140, 140, 140, 183, 184, 184, 196, 196, 196, 200, 200, 200], "frequencies_at_zone_boundary_cm-1": {"M": [17, 73, 73, 96, 98, 98, 114, 117, 117, 121, 124, 124, 137, 138, 155, 174, 174, 174, 181, 184, 193, 193, 196, 207], "X": [24, 24, 50, 50, 72, 72, 109, 109, 115, 115, 120, 120, 132, 132, 159, 159, 169, 169, 189, 189, 191, 191, 193, 193], "R": [100, 100, 100, 100, 124, 124, 124, 124, 124, 124, 132, 132, 141, 141, 141, 141, 141, 141, 204, 204, 204, 204, 204, 204]}, "dispersion_cm-1": {"(ζ, 0, 0)": {"ζ = 0": [-54, -54, -54, 0, 0, 0, 99, 99, 99, 112, 112, 112, 140, 140, 140, 183, 184, 184, 196, 196, 196, 200, 200, 200], "ζ = 1/8*": [-55, -48, -48, 17, 17, 39, 96, 96, 96, 112, 112, 112, 140, 140, 144, 173, 181, 182, 195, 195, 196, 199, 199, 200], "ζ = 1/6*": [-56, -43, -43, 24, 24, 51, 95, 95, 95, 112, 112, 112, 139, 139, 147, 167, 179, 182, 193, 194, 194, 198, 198, 200], "ζ = 1/4*": [-52, -28, -28, 38, 38, 73, 89, 96, 96, 112, 112, 115, 138, 138, 153, 159, 175, 181, 187, 193, 193, 196, 196, 200], "ζ = 3/8*": [-28, 16, 16, 61, 61, 75, 101, 105, 105, 113, 113, 122, 134, 134, 154, 164, 168, 173, 184, 192, 192, 193, 193, 196], "ζ = 1/2": [24, 24, 50, 50, 72, 72, 109, 109, 115, 115, 120, 120, 132, 132, 159, 159, 169, 169, 189, 189, 191, 191, 193, 193]}, "(ζ, ζ, 0)": {"ζ = 0": [-54, -54, -54, 0, 0, 0, 99, 99, 99, 112, 112, 112, 140, 140, 140, 183, 184, 184, 196, 196, 196, 200, 200, 200], "ζ = 1/24*": [-54, -53, -53, 6, 8, 19, 97, 98, 99, 111, 112, 112, 140, 140, 141, 182, 182, 183, 196, 196, 197, 199, 200, 200], "ζ = 1/8*": [-53, -45, -40, 17, 25, 56, 90, 95, 99, 108, 112, 116, 139, 142, 145, 170, 173, 179, 194, 194, 194, 197, 198, 200], "ζ = 1/4*": [-15, 25, 33, 50, 51, 87, 89, 105, 106, 115, 117, 118, 136, 139, 147, 161, 164, 171, 181, 184, 191, 193, 198, 199], "ζ = 3/8*": [40, 62, 63, 84, 87, 103, 103, 106, 110, 113, 123, 130, 131, 144, 150, 163, 166, 178, 180, 180, 191, 192, 196, 203], "ζ = 1/2": [17, 73, 73, 96, 98, 98, 114, 117, 117, 121, 124, 124, 137, 138, 155, 174, 174, 174, 181, 184, 193, 193, 196, 207]}, "(ζ, ζ, ζ)": {"ζ = 0": [-54, -54, -54, 0, 0, 0, 99, 99, 99, 112, 112, 112, 140, 140, 140, 183, 184, 184, 196, 196, 196, 200, 200, 200], "ζ = 1/8*": [-46, -46, -28, 27, 27, 63, 93, 97, 97, 108, 108, 121, 142, 142, 145, 169, 169, 171, 193, 193, 193, 194, 199, 199], "ζ = 1/4": [45, 45, 62, 62, 72, 76, 97, 97, 111, 111, 130, 140, 144, 144, 151, 153, 153, 154, 182, 184, 184, 186, 198, 198], "ζ = 3/8*": [88, 88, 92, 92, 106, 106, 109, 109, 122, 126, 126, 140, 140, 145, 145, 145, 152, 153, 190, 192, 192, 198, 202, 202], "ζ = 1/2": [100, 100, 100, 100, 124, 124, 124, 124, 124, 124, 132, 132, 141, 141, 141, 141, 141, 141, 204, 204, 204, 204, 204, 204]}}, "density_of_states": {"bin_width_cm-1": 20, "percent_of_modes": [1, 3, 5, 8, 10, 15, 13, 13, 9, 22, 2], "percent_imaginary": 1.9}, "mean_frequency_cm-1": null, "zero_point_energy_meV_per_atom": null, "vibrational_entropy_J_per_K_mol_atoms": null, "isochoric_heat_capacity_J_per_K_mol_atoms": null}, "structure": {"cell": {"a": 5.164}, "sites": [["Nb", "6c", 0.25, 0, 0.5], ["Ga", "2a", 0, 0, 0]], "relaxed_in": "r²SCAN", "starting_structure": "a measured one from the Crystallography Open Database"}, "ground_state": {"method": "r²SCAN", "program": "our DFT code", "energy_above_hull_meV_per_atom": 45, "magnetic_order": "none"}, "notes_on_the_results": {"notes": ["The imaginary modes weren't calculated again with more k-points, although too few can make one where the bands are steep.", "There are imaginary modes at 1 of the 5 wavevectors that were calculated. The lowest calculated mode is 54i cm⁻¹ at Γ. It has 100% of its kinetic energy on Nb. Nb moves furthest. So the crystal, as calculated, would distort at 0 K, unless zero-point motion prevents it. Heat can make such a structure stable, which harmonic phonons can't show.", "The sums over the modes don't count as values, since they need every mode to be real. With every imaginary mode, which is 1.9% of all, taken as a real one of the same size, the sums over the zone give a mean frequency of 131 cm⁻¹, a zero-point energy of 24.3 meV per atom, and at 298 K an entropy of 39.5 and a heat capacity of 24.0 J/(K·mol of atoms)."]}, "run_times": {"this_property": ["Our DFT code, r²SCAN single point (8 atoms, 1,024 k-points): 12 s on 4 vCPUs (AMD EPYC).", "Our DFT code, r²SCAN single point, 10 runs: from 22 s (8 atoms, 1,024 k-points) to 2.7 min (32 atoms, 256 k-points) on 16 vCPUs (AMD EPYC), summing to 13 min.", "phonopy, phonon spectrum and thermal properties from given force constants (8 atoms): 2 s on 4 vCPUs (AMD EPYC).", "phonopy, phonon density of states from given force constants (8 atoms): 1 s on 4 vCPUs (AMD EPYC).", "phonopy, phonon dispersion from given force constants (8 atoms): 1 s on 4 vCPUs (AMD EPYC).", "Together these used 3.4 vCPU-hours."]}}